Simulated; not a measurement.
{"formula": "NaUI6", "space_group": "C2", "property": "magnetic ground state among collinear orders", "method": {"name": "r²SCAN+U (U = 1 eV on uranium)", "program": "dft", "known_error": "On oxides and halides of Ce and uranium we have tested it on only two measured magnets, which are too few to give its error."}, "notes": ["The moments are spins alone, and a site's is that within a sphere whose radius is about 0.4 of its atom's shortest bond.", "A label such as I1 counts that element's sites, in the structure's order.", "The values with spin–orbit coupling rest on a further run, with no atom moved and the spins started along c. All the others leave it out. A small change in an actinide's spin doesn't show that the coupling matters little.", "The moments on uranium are the spins alone, without the orbital moment, which opposes the spin and is usually as large or larger. The real moments on uranium, and their order, may be quite different, or they may vanish.", "In our tests on UO₂, CeO₂ and CeF₃, the gap in r²SCAN+U was about 1 to 3 eV too narrow (against the measured gaps in Chen and Kaltsoyannis, J. Phys. Chem. C 126, 11426, 2022; Lukens et al., Chemical Science, 2023; and Itoh et al., Journal of Luminescence, 2009)."], "caution": "Some of these results are doubtful; see the notes after them.", "structure": {"cell": {"a": 7.672, "b": 13.221, "c": 7.646, "beta": 110.25}, "sites": [["Na", "2a", 0, 0, 0], ["U", "2b", 0, 0.168, 0.5], ["I", "4c", 0.2339, 0.3234, 0.7419], ["I", "4c", 0.2388, 0.0097, 0.737], ["I", "4c", 0.2411, 0.1693, 0.2736]], "relaxed_in": "r²SCAN+U (U = 1 eV on uranium)", "starting_structure": "a calculated one, made by putting other elements into a structure from the Materials Project or the Crystallography Open Database and relaxing it with the learned potential PET-OMat"}, "values": {"magnetic_order": "antiferromagnetic", "kind_of_order_is_decided_in_this_method": true, "net_moment_μB_per_formula_unit": 0.0, "site_moments_μB": {"U": [1.56, -1.56], "I1": [0.07, -0.07], "I2": [0.08, -0.08], "I3": [0.08, -0.08]}, "with_spin_orbit": {"sizes_of_spin_moments_μB": {"U": 1.41}}, "without_it_on_the_same_k_points": {"sizes_of_spin_moments_μB": {"U": 1.56}}, "list_of_orders": [{"order": "the ground state's order (spins opposed in all of the U–U pairs at 7.64 Å)", "energy_meV_per_magnetic_atom": -4.1}, {"order": "spins opposed in 1/3 of the U–U pairs at 7.64 Å", "energy_meV_per_magnetic_atom": -3.2}, {"order": "spins opposed in 2/3 of the U–U pairs at 7.64 Å", "energy_meV_per_magnetic_atom": -3.0}, {"order": "parallel spins", "energy_meV_per_magnetic_atom": 0}]}, "ground_state": {"method": "r²SCAN+U", "program": "dft", "energy_above_hull_meV_per_atom": 35}, "notes_on_the_results": {"notes": ["By their coarse meshes of k-points, the list's energies can be several meV off.", "Another structure of this formula, one built by analogy with a form of BaUI₆, in space group C2/c, lies 17 meV per atom below the crystal.", "Spins are opposed in all of the U–U pairs at 7.64 Å and in none at 7.67 Å. With its spins parallel, the net moment is 1.00 μB per formula unit, which counts the spin outside the spheres too.", "This is the lowest state found from seven collinear starts. The list's distances and energies, per U, are from rougher runs with fewer k-points, on the structure relaxed from parallel spins. With the full k-points, and relaxed only where that promised a gain, this state lies 3.7 meV per U below parallel spins. Relaxing this order promised next to no gain, so its structure is the one to which the parallel start relaxed. The list leaves out the state without moments, which lies at +996.", "The electrons with a U may settle in several states, and this is the lowest that a search found in this cell."]}}